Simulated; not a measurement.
{"formula": "SnS", "space_group": "Pnma", "property": "relaxed structure and ground state", "method": {"name": "r²SCAN", "program": "ABINIT 10.8.3", "in_general": "The crystal is relaxed with density functional theory in ABINIT, a plane-wave PAW code, using r²SCAN, a meta-GGA functional, with spin. DFT starts from a learned potential's guess (PET-MAD or PET-OMat) where that lies near the starting structure, and from the starting structure too where the guess goes far. A few collinear magnetic orders are tried wherever a moment survives, and the relaxation keeps the starting symmetry unless such an order lowers it. All this is at 0 K, for perfectly ordered crystals, without zero-point energy, spin–orbit coupling, a Hubbard U or long-range dispersion forces. ABINIT's PAW files are the JTH set, which was made with PBE."}, "values": {"volume_Å3_per_atom": 25.53, "density_g_per_cm3": 4.9, "formation_energy_eV_per_atom": -0.493, "band_gap_eV": 1.16, "least_direct_gap_eV": 1.47, "magnetic_order": "none"}, "structure": {"cell": {"a": 11.335, "b": 3.957, "c": 4.553}, "sites": [["Sn", "4c", 0.1205, 0.25, 0.1353], ["S", "4c", 0.348, 0.25, 0.0123]], "relaxed_in": "r²SCAN", "starting_structure": "a measured one from the Crystallography Open Database", "before_relaxation": {"space_group": "Pnma", "cell": {"a": 11.2, "b": 3.987, "c": 4.334}, "sites": [["Sn", "4c", 0.1194, 0.25, 0.1198], ["S", "4c", 0.3508, 0.25, 0.0207]]}}, "measured": ["Measured at an unlisted temperature: a = 11.200 Å, b = 3.987 Å and c = 4.334 Å (Zeitschrift für Kristallographie 148, 295, 1978; COD 8104281). The relaxed volume is 5.5% larger. In the measured cell, the relaxed fractional coordinates put every atom within 0.07 Å of its measured place."], "notes_on_the_results": {"notes": ["Relaxed SnS: space group Pnma, 8 atoms in the primitive cell, 25.53 Å³ per atom, 4.90 g/cm³", "Neighbours: Sn has 3 S at 2.64 Å [SnS₃ trigonal pyramid]. S has 3 Sn at 2.64 Å. The shortest Sn–Sn distance is 3.59 Å.", "The strongest bonds, judged by their lengths, form layers, and the shortest contact between those is Sn–S at 3.48 Å.", "Formation energy: −0.493 eV per atom, from grey Sn (space group Fd-3m) and orthorhombic S₈ (space group Fddd).", "Magnetism: no moments survive from a start with parallel spins.", "Band gap (r²SCAN): 1.16 eV, indirect, from a point near k = (0, 0, 0.46) to a point near k = (0, 0.33, 0). The least direct gap is 1.47 eV, at a point near k = (0, 0.32, 0). Here k is in the reciprocal axes of the conventional cell."]}, "run_times": {"this_calculation": ["ABINIT, r²SCAN single point (8 atoms, 24 k-points, spin-polarised, light settings): 1.8 min on 16 vCPUs (AMD EPYC).", "The learned potential PET-OMat, finite-difference Hessian to precondition DFT's relaxation, 2 runs (8 atoms): 9 to 10 s each on 4 vCPUs.", "ABINIT, r²SCAN relaxation, 2 runs (8 atoms): 7.1 min (24 k-points, 5 steps) and 9.7 min (100 k-points, 4 steps) on 16 vCPUs (AMD EPYC).", "ABINIT, r²SCAN single point with band energies (8 atoms, 50 k-points, bands at 154 k-points): 2.9 min on 16 vCPUs (AMD EPYC).", "Together these used 5.8 vCPU-hours."]}}